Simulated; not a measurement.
{"formula": "PtAgAu14", "space_group": "Amm2", "property": "relaxed structure and formation energy", "method": {"name": "r²SCAN", "program": "dft", "known_error": "On alloys and other crystals with few anions or none in our tests, it missed measured formation enthalpies by 0.05 eV per atom and volumes by 1.5% on average. Its competing phases and elements may have used any of our builds. Put on one zero, their energies agreed within 0.13 meV per atom in nine of ten, but about one magnetic run in fifty ended in another state."}, "notes": ["A learned potential took the relaxation's first steps, and DFT finished it. No distortion of lower symmetry was looked for, except any that an order of spins or orbitals brings, so the crystal may be unstable against one.", "The values with spin–orbit coupling rest on a further run, with no atom moved. All the others leave it out.", "The hull is built from a list of measured and predicted phases of these elements, in the same method. Most of those were relaxed by a learned potential and then loosely by DFT, which in a few left the potential's cell as it was.", "In our tests the cohesive energies of 22 transition metals missed by 0.4 eV per atom on average, and a compound carries its elements' errors in proportion.", "The states at the Fermi level are averaged over about 0.1 eV.", "A label such as Au1 counts that element's sites, in the structure's order.", "The formation energy is relative to fcc Pt, fcc Ag and fcc Au.", "Our list of phases has no other structure of this formula, so none was compared."], "structure": {"cell": {"a": 9.575, "b": 5.831, "c": 9.955}, "sites": [["Pt", "2a", 0, 0, 0], ["Ag", "2a", 0, 0, 0.5006], ["Au", "2b", 0.5, 0, 0.3382], ["Au", "2b", 0.5, 0, 0.8386], ["Au", "4c", 0.2464, 0, 0.1688], ["Au", "4c", 0.2503, 0, 0.6689], ["Au", "4d", 0, 0.2486, 0.7499], ["Au", "4e", 0.5, 0.2495, 0.0883], ["Au", "8f", 0.247, 0.2492, 0.9199]], "relaxed_in": "r²SCAN", "before_relaxation": {"source": "a calculated one from the Alexandria database", "space_group": "Amm2", "cell": {"a": 9.693, "b": 6.055, "c": 9.758}, "sites": [["Pt", "2a", 0, 0, 0], ["Ag", "2a", 0, 0, 0.4985], ["Au", "2b", 0.5, 0, 0.352], ["Au", "2b", 0.5, 0, 0.8521], ["Au", "4c", 0.2457, 0, 0.1761], ["Au", "4c", 0.2504, 0, 0.6751], ["Au", "4d", 0, 0.2473, 0.7489], ["Au", "4e", 0.5, 0.2492, 0.102], ["Au", "8f", 0.2469, 0.2486, 0.9265]]}}, "values": {"formation_energy_eV_per_atom": -0.005, "energy_above_hull_meV_per_atom": 11, "cohesive_energy_eV_per_atom": 3.53, "band_gap_eV": 0.0, "states_at_fermi_level_per_eV_per_atom": 0.36, "unenhanced_sommerfeld_coefficient_mJ_per_K2_per_mol_of_atoms": 0.86, "density_g_per_cm3": 18.29, "volume_Å3_per_atom": 17.37, "magnetic_order": "none", "formation_energy_with_spin_orbit_eV_per_atom": -0.003, "band_gap_with_spin_orbit_eV": 0.0, "states_at_fermi_level_with_spin_orbit_per_eV_per_atom": 0.39, "dimensions_of_bonding": 3, "is_polar": true, "nearest_neighbours_Å": {"Ag–Au": 2.87, "Au–Au": 2.87, "Pt–Au": 2.88}, "neighbours": {"Pt": "10 Au (2 at 2.88, 6 at 2.89 and 2 at 2.90 Å) and 2 Ag at 2.92 Å [anticuboctahedron]", "Ag": "10 Au (2 at 2.87, 6 at 2.89 and 2 at 2.92 Å) and 2 Pt at 2.92 Å [anticuboctahedron]", "Au1, Au2 and Au6": "12 Au at 2.88 to 2.96 Å [anticuboctahedron]", "Au3": "11 Au at 2.87 to 2.96 Å and 1 Pt at 2.90 Å [cuboctahedron]", "Au4": "11 Au at 2.88 to 2.93 Å and 1 Ag at 2.92 Å [cuboctahedron]", "Au5": "2 Ag at 2.87 and 2.89 Å, 2 Pt at 2.88 and 2.89 Å and 8 Au at 2.89 to 2.93 Å [anticuboctahedron]", "Au7": "10 Au at 2.87 to 2.95 Å, 1 Pt at 2.89 Å and 1 Ag at 2.89 Å [cuboctahedron]"}, "lowest_mixture_of_other_formulas": [{"formula": "AgAu8", "space_group": "I4/mmm", "share_of_atoms": 0.562, "formation_energy_eV_per_atom": -0.028, "structure_is_from": "Alexandria"}, {"formula": "Au", "share_of_atoms": 0.375}, {"formula": "Pt", "share_of_atoms": 0.062}], "energy_above_that_mixture_meV_per_atom": 11}, "notes_on_the_results": {"notes": ["No lower state came from starting with parallel spins."]}, "run_times": {"relaxation_and_ground_state": ["The learned potential PET-MAD, first guess at the structure, which DFT may not use (16 atoms): 9 s on 4 vCPUs (AMD EPYC).", "r²SCAN single point, 2 runs (16 atoms): 44 s (32 k-points, spin-polarised) and 48 s (120 k-points, light settings) on 4 vCPUs (Intel Xeon).", "r²SCAN single point, 3 runs (16 atoms): from 23 s (120 k-points, spin-polarised, light settings) to 63 s (864 k-points) on 16 vCPUs (Intel Xeon), summing to 2.0 min.", "r²SCAN relaxation, 2 runs (16 atoms): 56 s (144 k-points, 8 steps) and 1.9 min (864 k-points, 4 steps) on 16 vCPUs (Intel Xeon).", "r²SCAN single point with band energies (16 atoms, 180 k-points, bands at 154 k-points): 70 s on 16 vCPUs (Intel Xeon).", "r²SCAN single point with density of states (16 atoms, 75 k-points, 600-point k-mesh for the density of states): 37 s on 16 vCPUs (Intel Xeon).", "r²SCAN+SOC single point with density of states (16 atoms, 75 k-points, 600-point k-mesh for the density of states): 2.2 min on 16 vCPUs (Intel Xeon).", "Together these used 2.4 vCPU-hours."]}}